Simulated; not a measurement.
{"series": "the dangling bonds of one stack, in a stack of ZrO₂/SiO₂ on Si(001)", "what_changes": "its site", "about": "These values are gathered from the members' own records, and the series may have further members that aren't given here. A pair of members is compared in the methods that have both. The methods disagree on it if two put it in opposite orders, each by more than any stated margin, and it's otherwise too close to tell if one is within that margin. Signs are counted likewise. A percentage is null where the mean size is within the margin. Agreement between methods doesn't show that they're right.", "quantities": [{"quantity": "the level +1/0, in eV over the valence edge of Si", "methods_and_checks": ["Plane-wave PAW DFT, with waves that fade out about a cutoff of 510 eV and end at 561, the one k-point (¼, ¼, ¼) and 0.01 eV of Gaussian smearing. The meta-GGA r²SCAN and the screened hybrid HSE06 each relaxed all the atoms, at a fixed lattice. Each cell is a periodic stack of 200 to 350 atoms or so, and a charge's images are corrected for in a model of layered dielectrics. Each charge has the lowest form that a search found near that site with the charge kept at the defect. Where a level lies outside the stack's gap, one of its charges is only metastable, and may lie several eV over a form that gives its carrier to the bands. A layer's band edges are calculated apart, in the same functional on a k-mesh, and lined up by the potential at its inner atoms. They are the bulk material's, and lack a thin layer's confinement, though a monolayer's are those of the lone sheet. A crystal's have r²SCAN's shift from spin–orbit coupling, which nothing else has, and a glass's lie in the tails of its bands. Against 10 measured levels of dangling bonds at Si and SiC under SiO₂, HSE06 was 0.58 eV off on average (28% of the gap). That failed our check, as it did no better between like cases than predicting no change. On Si its +1/0 levels were on average 0.31 eV too low (28%), and its 0/−1 levels 0.13 eV too high (12%). On SiC those of a C adatom over a second-layer C, which may not be the measured centre, were 2.01 eV too high (62%). Against 46 measured levels of main-group defects in bulk crystals, placed in the middle of such stacks' channels, HSE06 gave a value for 43, and was 0.13 eV off on average (7% of the gap). That missed our marks, but beat predicting no change between like cases. Against 24 measured levels of transition metals placed likewise, HSE06 was 0.18 eV off on average (13% of the gap). That passed our check. Against 9 measured levels in insulators, which are less surely assigned, HSE06 gave a value for 7, and was 0.54 eV off on average (8% of the insulator's calculated gap), mostly too low. That missed our marks, but beat predicting no change between like cases. Against 36 measured valence offsets at insulators, HSE06 was 0.73 eV off on average (36% of their size), mostly too low. That missed our marks, but beat predicting no change between like cases. HSE06's isotropic hyperfine couplings were a median of 22% from 9 measured ones. That missed our marks, but beat predicting no change between like cases."], "members": [{"member": "a dangling bond on Si, backed by three Si, 0.6 Å into the Si from interface 1, the upper (001) face of Si under SiO₂ (at H104)", "HSE06": 0.0, "HISS": 0.07, "TASK": -0.32, "r²SCAN": -0.15}, {"member": "a dangling bond on Si, backed by three Si, 0.7 Å into the Si from interface 4, the lower (001) face of Si under SiO₂ (at H116)", "note": "In r²SCAN the search found a lower electronic state for charge +1, whose energy is given without a relaxation of its own.", "HSE06": -0.06, "HISS": 0.02, "TASK": -0.3, "r²SCAN": -0.21}, {"member": "a dangling bond on Si, backed by two Si and one O, 0.5 Å into the Si from interface 4, the lower (001) face of Si under SiO₂ (at H114)", "HSE06": 0.26, "HISS": 0.37, "TASK": -0.17, "r²SCAN": -0.03}, {"member": "a dangling bond on Si, backed by two Si and one O, 0.6 Å into the Si from interface 1, the upper (001) face of Si under SiO₂ (at H102)", "HSE06": 0.41, "HISS": 0.51, "TASK": 0.18, "r²SCAN": 0.12}], "agreement": {"margin": 0.05, "HISS against HSE06": {"on_each_member's_sign": {"agree": 2, "disagree": 0, "too_close_to_tell": 2}, "on_each_pair's_order": {"agree": 5, "disagree": 0, "too_close_to_tell": 1}, "mean_difference": 0.09, "mean_absolute_difference_as_percent_of_the_mean_size": 49.3, "mean_absolute_difference_in_changes_between_members_as_percent_of_their_mean_size": 8.4}, "TASK against HSE06": {"on_each_member's_sign": {"agree": 2, "disagree": 1, "too_close_to_tell": 1}, "on_each_pair's_order": {"agree": 5, "disagree": 0, "too_close_to_tell": 1}, "mean_difference": -0.305, "mean_absolute_difference_as_percent_of_the_mean_size": 167.1, "mean_absolute_difference_in_changes_between_members_as_percent_of_their_mean_size": 40.7}, "r²SCAN against HSE06": {"on_each_member's_sign": {"agree": 2, "disagree": 0, "too_close_to_tell": 2}, "on_each_pair's_order": {"agree": 6, "disagree": 0}, "mean_difference": -0.22, "mean_absolute_difference_as_percent_of_the_mean_size": 120.5, "mean_absolute_difference_in_changes_between_members_as_percent_of_their_mean_size": 33.5}}}, {"quantity": "the level 0/−1, in eV over the valence edge of Si", "methods_and_checks": ["Plane-wave PAW DFT, with waves that fade out about a cutoff of 510 eV and end at 561, the one k-point (¼, ¼, ¼) and 0.01 eV of Gaussian smearing. The meta-GGA r²SCAN and the screened hybrid HSE06 each relaxed all the atoms, at a fixed lattice. Each cell is a periodic stack of 200 to 350 atoms or so, and a charge's images are corrected for in a model of layered dielectrics. Each charge has the lowest form that a search found near that site with the charge kept at the defect. Where a level lies outside the stack's gap, one of its charges is only metastable, and may lie several eV over a form that gives its carrier to the bands. A layer's band edges are calculated apart, in the same functional on a k-mesh, and lined up by the potential at its inner atoms. They are the bulk material's, and lack a thin layer's confinement, though a monolayer's are those of the lone sheet. A crystal's have r²SCAN's shift from spin–orbit coupling, which nothing else has, and a glass's lie in the tails of its bands. Against 10 measured levels of dangling bonds at Si and SiC under SiO₂, HSE06 was 0.58 eV off on average (28% of the gap). That failed our check, as it did no better between like cases than predicting no change. On Si its +1/0 levels were on average 0.31 eV too low (28%), and its 0/−1 levels 0.13 eV too high (12%). On SiC those of a C adatom over a second-layer C, which may not be the measured centre, were 2.01 eV too high (62%). Against 46 measured levels of main-group defects in bulk crystals, placed in the middle of such stacks' channels, HSE06 gave a value for 43, and was 0.13 eV off on average (7% of the gap). That missed our marks, but beat predicting no change between like cases. Against 24 measured levels of transition metals placed likewise, HSE06 was 0.18 eV off on average (13% of the gap). That passed our check. Against 9 measured levels in insulators, which are less surely assigned, HSE06 gave a value for 7, and was 0.54 eV off on average (8% of the insulator's calculated gap), mostly too low. That missed our marks, but beat predicting no change between like cases. Against 36 measured valence offsets at insulators, HSE06 was 0.73 eV off on average (36% of their size), mostly too low. That missed our marks, but beat predicting no change between like cases. HSE06's isotropic hyperfine couplings were a median of 22% from 9 measured ones. That missed our marks, but beat predicting no change between like cases."], "members": [{"member": "a dangling bond on Si, backed by three Si, 0.6 Å into the Si from interface 1, the upper (001) face of Si under SiO₂ (at H104)", "HSE06": 0.82, "HISS": 1.16, "TASK": 0.51, "r²SCAN": 0.56}, {"member": "a dangling bond on Si, backed by three Si, 0.7 Å into the Si from interface 4, the lower (001) face of Si under SiO₂ (at H116)", "note": "In r²SCAN the search found a lower electronic state for charge +1, whose energy is given without a relaxation of its own.", "HSE06": 0.79, "HISS": 1.12, "TASK": 0.65, "r²SCAN": 0.54}, {"member": "a dangling bond on Si, backed by two Si and one O, 0.5 Å into the Si from interface 4, the lower (001) face of Si under SiO₂ (at H114)", "HSE06": 1.1, "HISS": 1.45, "TASK": 0.8, "r²SCAN": 0.83}, {"member": "a dangling bond on Si, backed by two Si and one O, 0.6 Å into the Si from interface 1, the upper (001) face of Si under SiO₂ (at H102)", "HSE06": 1.35, "HISS": 1.69, "TASK": 1.27, "r²SCAN": 1.07}], "agreement": {"margin": 0.05, "HISS against HSE06": {"on_each_member's_sign": {"agree": 4, "disagree": 0}, "on_each_pair's_order": {"agree": 5, "disagree": 0, "too_close_to_tell": 1}, "mean_difference": 0.34, "mean_absolute_difference_as_percent_of_the_mean_size": 33.5, "mean_absolute_difference_in_changes_between_members_as_percent_of_their_mean_size": 3.1}, "TASK against HSE06": {"on_each_member's_sign": {"agree": 4, "disagree": 0}, "on_each_pair's_order": {"agree": 5, "disagree": 0, "too_close_to_tell": 1}, "mean_difference": -0.208, "mean_absolute_difference_as_percent_of_the_mean_size": 20.4, "mean_absolute_difference_in_changes_between_members_as_percent_of_their_mean_size": 43.4}, "r²SCAN against HSE06": {"on_each_member's_sign": {"agree": 4, "disagree": 0}, "on_each_pair's_order": {"agree": 5, "disagree": 0, "too_close_to_tell": 1}, "mean_difference": -0.265, "mean_absolute_difference_as_percent_of_the_mean_size": 26.1, "mean_absolute_difference_in_changes_between_members_as_percent_of_their_mean_size": 5.1}}}, {"quantity": "the formation energy of charge +1, in eV, from the site with its H, with atoms exchanged with their elements and the Fermi level at the valence edge of Si", "methods_and_checks": ["Plane-wave PAW DFT, with waves that fade out about a cutoff of 510 eV and end at 561, the one k-point (¼, ¼, ¼) and 0.01 eV of Gaussian smearing. The meta-GGA r²SCAN and the screened hybrid HSE06 each relaxed all the atoms, at a fixed lattice. Each cell is a periodic stack of 200 to 350 atoms or so, and a charge's images are corrected for in a model of layered dielectrics. Each charge has the lowest form that a search found near that site with the charge kept at the defect. Where a level lies outside the stack's gap, one of its charges is only metastable, and may lie several eV over a form that gives its carrier to the bands. A layer's band edges are calculated apart, in the same functional on a k-mesh, and lined up by the potential at its inner atoms. They are the bulk material's, and lack a thin layer's confinement, though a monolayer's are those of the lone sheet. A crystal's have r²SCAN's shift from spin–orbit coupling, which nothing else has, and a glass's lie in the tails of its bands. Against 10 measured levels of dangling bonds at Si and SiC under SiO₂, HSE06 was 0.58 eV off on average (28% of the gap). That failed our check, as it did no better between like cases than predicting no change. On Si its +1/0 levels were on average 0.31 eV too low (28%), and its 0/−1 levels 0.13 eV too high (12%). On SiC those of a C adatom over a second-layer C, which may not be the measured centre, were 2.01 eV too high (62%). Against 46 measured levels of main-group defects in bulk crystals, placed in the middle of such stacks' channels, HSE06 gave a value for 43, and was 0.13 eV off on average (7% of the gap). That missed our marks, but beat predicting no change between like cases. Against 24 measured levels of transition metals placed likewise, HSE06 was 0.18 eV off on average (13% of the gap). That passed our check. Against 9 measured levels in insulators, which are less surely assigned, HSE06 gave a value for 7, and was 0.54 eV off on average (8% of the insulator's calculated gap), mostly too low. That missed our marks, but beat predicting no change between like cases. Against 36 measured valence offsets at insulators, HSE06 was 0.73 eV off on average (36% of their size), mostly too low. That missed our marks, but beat predicting no change between like cases. HSE06's isotropic hyperfine couplings were a median of 22% from 9 measured ones. That missed our marks, but beat predicting no change between like cases."], "members": [{"member": "a dangling bond on Si, backed by three Si, 0.6 Å into the Si from interface 1, the upper (001) face of Si under SiO₂ (at H104)", "HSE06": 1.19, "HISS": 1.17, "r²SCAN": 1.27}, {"member": "a dangling bond on Si, backed by three Si, 0.7 Å into the Si from interface 4, the lower (001) face of Si under SiO₂ (at H116)", "note": "In r²SCAN the search found a lower electronic state for charge +1, whose energy is given without a relaxation of its own.", "HSE06": 1.09, "HISS": 1.09, "r²SCAN": 1.19}, {"member": "a dangling bond on Si, backed by two Si and one O, 0.5 Å into the Si from interface 4, the lower (001) face of Si under SiO₂ (at H114)", "HSE06": 1.12, "HISS": 1.07, "r²SCAN": 1.35}, {"member": "a dangling bond on Si, backed by two Si and one O, 0.6 Å into the Si from interface 1, the upper (001) face of Si under SiO₂ (at H102)", "HSE06": 0.85, "HISS": 0.83, "r²SCAN": 1.09}], "agreement": {"margin": 0.05, "all methods": {"on_each_member's_sign": {"agree": 4, "disagree": 0}, "on_each_pair's_order": {"agree": 4, "disagree": 1, "too_close_to_tell": 1}}, "HISS against HSE06": {"on_each_member's_sign": {"agree": 4, "disagree": 0}, "on_each_pair's_order": {"agree": 5, "disagree": 0, "too_close_to_tell": 1}, "mean_difference": -0.0225, "mean_absolute_difference_as_percent_of_the_mean_size": 2.1, "mean_absolute_difference_in_changes_between_members_as_percent_of_their_mean_size": 14.3}, "r²SCAN against HSE06": {"on_each_member's_sign": {"agree": 4, "disagree": 0}, "on_each_pair's_order": {"agree": 4, "disagree": 1, "too_close_to_tell": 1}, "mean_difference": 0.163, "mean_absolute_difference_as_percent_of_the_mean_size": 15.3, "mean_absolute_difference_in_changes_between_members_as_percent_of_their_mean_size": 58.1}}}, {"quantity": "the formation energy of charge 0, in eV, from the site with its H, with atoms exchanged with their elements", "methods_and_checks": ["Plane-wave PAW DFT, with waves that fade out about a cutoff of 510 eV and end at 561, the one k-point (¼, ¼, ¼) and 0.01 eV of Gaussian smearing. The meta-GGA r²SCAN and the screened hybrid HSE06 each relaxed all the atoms, at a fixed lattice. Each cell is a periodic stack of 200 to 350 atoms or so, and a charge's images are corrected for in a model of layered dielectrics. Each charge has the lowest form that a search found near that site with the charge kept at the defect. Where a level lies outside the stack's gap, one of its charges is only metastable, and may lie several eV over a form that gives its carrier to the bands. A layer's band edges are calculated apart, in the same functional on a k-mesh, and lined up by the potential at its inner atoms. They are the bulk material's, and lack a thin layer's confinement, though a monolayer's are those of the lone sheet. A crystal's have r²SCAN's shift from spin–orbit coupling, which nothing else has, and a glass's lie in the tails of its bands. Against 10 measured levels of dangling bonds at Si and SiC under SiO₂, HSE06 was 0.58 eV off on average (28% of the gap). That failed our check, as it did no better between like cases than predicting no change. On Si its +1/0 levels were on average 0.31 eV too low (28%), and its 0/−1 levels 0.13 eV too high (12%). On SiC those of a C adatom over a second-layer C, which may not be the measured centre, were 2.01 eV too high (62%). Against 46 measured levels of main-group defects in bulk crystals, placed in the middle of such stacks' channels, HSE06 gave a value for 43, and was 0.13 eV off on average (7% of the gap). That missed our marks, but beat predicting no change between like cases. Against 24 measured levels of transition metals placed likewise, HSE06 was 0.18 eV off on average (13% of the gap). That passed our check. Against 9 measured levels in insulators, which are less surely assigned, HSE06 gave a value for 7, and was 0.54 eV off on average (8% of the insulator's calculated gap), mostly too low. That missed our marks, but beat predicting no change between like cases. Against 36 measured valence offsets at insulators, HSE06 was 0.73 eV off on average (36% of their size), mostly too low. That missed our marks, but beat predicting no change between like cases. HSE06's isotropic hyperfine couplings were a median of 22% from 9 measured ones. That missed our marks, but beat predicting no change between like cases."], "members": [{"member": "a dangling bond on Si, backed by three Si, 0.6 Å into the Si from interface 1, the upper (001) face of Si under SiO₂ (at H104)", "HSE06": 1.18, "HISS": 1.24, "r²SCAN": 1.12}, {"member": "a dangling bond on Si, backed by three Si, 0.7 Å into the Si from interface 4, the lower (001) face of Si under SiO₂ (at H116)", "note": "In r²SCAN the search found a lower electronic state for charge +1, whose energy is given without a relaxation of its own.", "HSE06": 1.03, "HISS": 1.11, "r²SCAN": 0.98}, {"member": "a dangling bond on Si, backed by two Si and one O, 0.5 Å into the Si from interface 4, the lower (001) face of Si under SiO₂ (at H114)", "HSE06": 1.37, "HISS": 1.44, "r²SCAN": 1.32}, {"member": "a dangling bond on Si, backed by two Si and one O, 0.6 Å into the Si from interface 1, the upper (001) face of Si under SiO₂ (at H102)", "HSE06": 1.26, "HISS": 1.34, "r²SCAN": 1.21}], "agreement": {"margin": 0.05, "all methods": {"on_each_member's_sign": {"agree": 4, "disagree": 0}, "on_each_pair's_order": {"agree": 6, "disagree": 0}}, "HISS against HSE06": {"on_each_member's_sign": {"agree": 4, "disagree": 0}, "on_each_pair's_order": {"agree": 6, "disagree": 0}, "mean_difference": 0.0725, "mean_absolute_difference_as_percent_of_the_mean_size": 6.0, "mean_absolute_difference_in_changes_between_members_as_percent_of_their_mean_size": 6.4}, "r²SCAN against HSE06": {"on_each_member's_sign": {"agree": 4, "disagree": 0}, "on_each_pair's_order": {"agree": 6, "disagree": 0}, "mean_difference": -0.0525, "mean_absolute_difference_as_percent_of_the_mean_size": 4.3, "mean_absolute_difference_in_changes_between_members_as_percent_of_their_mean_size": 2.7}}}, {"quantity": "the formation energy of charge −1, in eV, from the site with its H, with atoms exchanged with their elements and the Fermi level at the valence edge of Si", "methods_and_checks": ["Plane-wave PAW DFT, with waves that fade out about a cutoff of 510 eV and end at 561, the one k-point (¼, ¼, ¼) and 0.01 eV of Gaussian smearing. The meta-GGA r²SCAN and the screened hybrid HSE06 each relaxed all the atoms, at a fixed lattice. Each cell is a periodic stack of 200 to 350 atoms or so, and a charge's images are corrected for in a model of layered dielectrics. Each charge has the lowest form that a search found near that site with the charge kept at the defect. Where a level lies outside the stack's gap, one of its charges is only metastable, and may lie several eV over a form that gives its carrier to the bands. A layer's band edges are calculated apart, in the same functional on a k-mesh, and lined up by the potential at its inner atoms. They are the bulk material's, and lack a thin layer's confinement, though a monolayer's are those of the lone sheet. A crystal's have r²SCAN's shift from spin–orbit coupling, which nothing else has, and a glass's lie in the tails of its bands. Against 10 measured levels of dangling bonds at Si and SiC under SiO₂, HSE06 was 0.58 eV off on average (28% of the gap). That failed our check, as it did no better between like cases than predicting no change. On Si its +1/0 levels were on average 0.31 eV too low (28%), and its 0/−1 levels 0.13 eV too high (12%). On SiC those of a C adatom over a second-layer C, which may not be the measured centre, were 2.01 eV too high (62%). Against 46 measured levels of main-group defects in bulk crystals, placed in the middle of such stacks' channels, HSE06 gave a value for 43, and was 0.13 eV off on average (7% of the gap). That missed our marks, but beat predicting no change between like cases. Against 24 measured levels of transition metals placed likewise, HSE06 was 0.18 eV off on average (13% of the gap). That passed our check. Against 9 measured levels in insulators, which are less surely assigned, HSE06 gave a value for 7, and was 0.54 eV off on average (8% of the insulator's calculated gap), mostly too low. That missed our marks, but beat predicting no change between like cases. Against 36 measured valence offsets at insulators, HSE06 was 0.73 eV off on average (36% of their size), mostly too low. That missed our marks, but beat predicting no change between like cases. HSE06's isotropic hyperfine couplings were a median of 22% from 9 measured ones. That missed our marks, but beat predicting no change between like cases."], "members": [{"member": "a dangling bond on Si, backed by three Si, 0.6 Å into the Si from interface 1, the upper (001) face of Si under SiO₂ (at H104)", "HSE06": 2.0, "HISS": 2.4, "r²SCAN": 1.68}, {"member": "a dangling bond on Si, backed by three Si, 0.7 Å into the Si from interface 4, the lower (001) face of Si under SiO₂ (at H116)", "note": "In r²SCAN the search found a lower electronic state for charge +1, whose energy is given without a relaxation of its own.", "HSE06": 1.82, "HISS": 2.23, "r²SCAN": 1.52}, {"member": "a dangling bond on Si, backed by two Si and one O, 0.5 Å into the Si from interface 4, the lower (001) face of Si under SiO₂ (at H114)", "HSE06": 2.47, "HISS": 2.89, "r²SCAN": 2.15}, {"member": "a dangling bond on Si, backed by two Si and one O, 0.6 Å into the Si from interface 1, the upper (001) face of Si under SiO₂ (at H102)", "HSE06": 2.61, "HISS": 3.03, "r²SCAN": 2.28}], "agreement": {"margin": 0.05, "all methods": {"on_each_member's_sign": {"agree": 4, "disagree": 0}, "on_each_pair's_order": {"agree": 6, "disagree": 0}}, "HISS against HSE06": {"on_each_member's_sign": {"agree": 4, "disagree": 0}, "on_each_pair's_order": {"agree": 6, "disagree": 0}, "mean_difference": 0.412, "mean_absolute_difference_as_percent_of_the_mean_size": 18.5, "mean_absolute_difference_in_changes_between_members_as_percent_of_their_mean_size": 2.5}, "r²SCAN against HSE06": {"on_each_member's_sign": {"agree": 4, "disagree": 0}, "on_each_pair's_order": {"agree": 6, "disagree": 0}, "mean_difference": -0.318, "mean_absolute_difference_as_percent_of_the_mean_size": 14.3, "mean_absolute_difference_in_changes_between_members_as_percent_of_their_mean_size": 3.2}}}]}